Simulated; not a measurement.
{"formula": "LiPd6Bi", "space_group": "P4/mmm", "property": "Bader charges", "method": {"name": "r²SCAN, with Bader's analysis of the density", "program": "our DFT code", "known_error": "In our tests on over 100 crystals, our DFT code's and VASP's mean charges of an element differed by 0.01 e in the median, and by about 0.3 e at most, in perchlorates, where our DFT code's match a calculation with all the electrons."}, "notes": ["A Bader charge is not an oxidation state: in a salt it's usually smaller, and in an alloy it also counts how the atoms share the space.", "Our own script averages the atoms' charges, and gives any maximum of the density on a bond between two like atoms of a non-metal or metalloid to those atoms.", "Electrons between the atoms, as in an electride, count as an atom's unless the density has a maximum there.", "The values leave out spin–orbit coupling."], "values": {"mean_charges_e": {"Li": 0.87, "Pd": -0.27, "Bi": 0.78}, "mean_basin_volumes_Å3": {"Li": 3.3, "Pd": 17.6, "Bi": 17.6}}, "structure": {"cell": {"a": 5.598, "c": 4.044}, "sites": [["Li", "1a", 0, 0, 0], ["Pd", "2f", 0, 0.5, 0], ["Pd", "4k", 0.2437, 0.2437, 0.5], ["Bi", "1c", 0.5, 0.5, 0]], "relaxed_in": "r²SCAN", "starting_structure": "a calculated one from the Alexandria database"}, "ground_state": {"method": "r²SCAN", "program": "our DFT code", "energy_above_hull_meV_per_atom": 22, "magnetic_order": "none"}, "run_times": {"this_property": ["Our DFT code, r²SCAN single point with Bader charges (8 atoms, 686 k-points): 29 s on 4 vCPUs (Intel Xeon)."]}}